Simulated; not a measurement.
{"title": "F* + H* → HF(g), at facing atoms of two dimer rows (Ge–F and Ge–H) on otherwise H-covered Ge(001)-2×1", "sort": "recombinative desorption", "process": "epitaxy on Ge from the vapour, or its doping, pretreatment or contamination", "equation": "F* + H* → HF(g)", "surface": "H-covered Ge(001)-2×1: rows of dimers, eight to a cell. Each dangling bond bears H, except at the reacting site. The site is facing atoms of two dimer rows (Ge and Ge), of which the first bears F and the second H. In the equation, * marks a group on the surface.", "series": [{"series": "recombinative desorption, as the reaction changes (crystal: Ge; face: (001)-2×1; cover of the other sites: H; site: facing atoms of two dimer rows)", "what_changes": "the reaction", "here": "F* + H* → HF(g), at facing atoms of two dimer rows (Ge–F and Ge–H)"}, {"series": "recombinative desorption, as the crystal changes (reaction: F* + H* → HF(g); face: (001)-2×1; cover of the other sites: H; site: facing atoms of two dimer rows)", "what_changes": "the crystal", "here": "Ge, at facing atoms of two dimer rows (Ge–F and Ge–H)"}, {"series": "recombinative desorption, as the site changes (reaction: F* + H* → HF(g); crystal: Ge; face: (001)-2×1; cover of the other sites: H)", "what_changes": "the site", "here": "at facing atoms of two dimer rows (Ge–F and Ge–H)"}, {"series": "recombinative desorption, as the cover of the other sites changes (reaction: F* + H* → HF(g); crystal: Ge; face: (001)-2×1; at facing atoms of two dimer rows (Ge–F and Ge–H))", "what_changes": "the cover of the other sites", "here": "H"}, {"series": "recombinative desorption, as the site's atoms change (reaction: F* + H* → HF(g); crystal: Ge; face: (001)-2×1; cover of the other sites: H; site: facing atoms of two dimer rows)", "what_changes": "the site's atoms", "here": "at facing atoms of two dimer rows (Ge–F and Ge–H)"}], "method": {"slab": "The slab has 7 atomic layers, and was built at the bulk's r²SCAN+rVV10 lattice constants. Its lowest two layers are held, as is the underside's ending of H. The top's reconstruction and cover were chosen, and weren't tested against others. For this record DFT relaxed all but the 64 held atoms of the slab's 160 (Ge₁₁₂H₄₇F), in a periodic cell of 16.00 by 16.00 Å at 90° (2.56 nm²) that is 25 Å high.", "dft": "Plane-wave PAW DFT in our DFT code, with a cutoff of 570 eV (around which the plane waves fade out), the single k-point (0.25, 0.25), Gaussian smearing of 0.02 eV and a dipole correction. Each gas is one molecule in a box, at the same cutoff. Structures were converged on r²SCAN+rVV10's own forces, to 0.03 eV/Å unless a doubt says otherwise, by our optimiser, in which a learned potential only chooses the next point. Each energy is then a single point with a search for lower electronic states, magnetic ones included. The values in HSE06-D3(BJ), rev-vdW-DF2 and RPBE are such single points on r²SCAN+rVV10's structures, and not those methods' own minima or saddles. RPBE has no dispersion term, so can put a state that dispersion binds, as it does a large adsorbed molecule, far too high.", "search": "Paths were searched with the potential PET-MAD (PET-MAD-S 1.6, learned from r²SCAN without spin), with D3(BJ) added. From 1 choice of reacting atoms it relaxed 95 poses with the bonds half made, tried to climb from 1 of them to saddles, and drove the bonds from 10 other starts, and found 11 paths, repeats included. One of the lowest paths was then tried in DFT. Each saddle has a negative curvature in DFT, and was followed down on both sides. A lower path, or another reaction altogether, may exist.", "clusters": "A value “on a cluster” is the slab's in HSE06-D3(BJ), plus the named method's less HSE06-D3(BJ)'s on H19FGe11, which is cut from each structure around the reacting atoms, with H on its 16 cut bonds. A gas is its own cluster. Those runs are our DFT code's, all-electron and scalar-relativistic, with the functionals in x2c-TZVPPall with added diffuse functions, and with no counterpoise correction. Whatever the cluster leaves out, such as most of a molecule's binding by dispersion, stays the hybrid's. As a test of the cut, the change from r²SCAN+rVV10 to HSE06-D3(BJ) in the barrier differs by 0.04 eV between cluster and slab, or 2% of that value.", "zero_point_terms": "They are harmonic, from the vibrations of 12 atoms at and around the reacting bonds, with all the others held. Each is for r²SCAN+rVV10's own states, and needn't suit a method whose value is between others."}, "known_errors": ["This sort of step missed our check against measurements. Against 6 measured barriers to the desorption of H₂ from Si, Ge and diamond, and of HCl and HBr from Ge, with zero-point terms added and the lowest of our mechanisms for each, r²SCAN+rVV10 was off by 0.33 eV on average (15% of their mean size), and too high in 4. On the same structures the error was 0.34 eV (15%) in HSE06-D3(BJ), 0.43 eV (19%) in rev-vdW-DF2, 0.49 eV (21%) in RPBE. Of 8 differences over 0.3 eV between those cases, r²SCAN+rVV10 had the right sign in 8, and was off by 0.63 eV (39%) on average. Most of the references rest on desorption peaks with an assumed prefactor, and are uncertain by about 15%. The largest misses, on diamond, are each for one mechanism. ", "In 94 random steps of this kind, a second search with two to four times the tries found a path more than 0.1 eV lower, or one with no barrier, in 6, where barriers averaged 1.0 eV. Six slower ones hadn't ended, and neither search can find a mechanism that wasn't among its routes.", "On our structures, mostly of non-metals, VASP's single points repeated 133 of r²SCAN+rVV10's barriers to 0.008 eV on average (1% of their mean size), and 159 reaction energies to 0.012 eV (1%). A finer k-mesh moved such values by under 0.01 eV on average (under 1%), and by 0.17 eV at most.", "Energies are electronic ones, extrapolated to no smearing, with no zero-point, thermal or entropy terms and no spin–orbit coupling. They hold for this slab and coverage, and the slab's size wasn't varied for this case."], "doubts": ["Some of these results are doubtful; see the notes after them."], "reacting_bonds": {"site_and_mechanism": "the two groups join and leave", "bonds_to_form": ["F159–H160"], "bonds_to_break": ["Ge10–H160"], "bonds_free_to_break_or_stay": ["Ge11–F159"]}, "outcome": "One saddle was found on the path.", "values": [{"quantity": "barrier", "definition": "The energy of the saddle less that of the surface before the step.", "eV": {"r²SCAN+rVV10": 2.2, "HSE06-D3(BJ)": 2.26, "rev-vdW-DF2": 1.78, "RPBE": 1.87, "ωB97M-V on a cluster": 2.47}, "agreement": "The slab's 3 methods with dispersion span 0.48 eV, or 22% of r²SCAN+rVV10's value.", "zero_point_term_to_add_eV": {"r²SCAN+rVV10": -0.11}}, {"quantity": "reverse barrier", "definition": "The energy of the saddle less that of the path's end.", "eV": {"r²SCAN+rVV10": 0.38, "HSE06-D3(BJ)": 0.58, "rev-vdW-DF2": 0.38, "RPBE": 0.47, "ωB97M-V on a cluster": 0.62}, "agreement": "The slab's 3 methods with dispersion span 0.20 eV, or 53% of r²SCAN+rVV10's value.", "zero_point_term_to_add_eV": {"r²SCAN+rVV10": -0.14}}, {"quantity": "largest rise", "definition": "Each method's own largest rise from one state to a later one, between the reactants and the products, among the states that it calculated. In r²SCAN+rVV10 it's from the surface before the step to the saddle.", "eV": {"r²SCAN+rVV10": 2.2, "HSE06-D3(BJ)": 2.26, "rev-vdW-DF2": 1.86, "RPBE": 1.87, "ωB97M-V on a cluster": 2.47}, "agreement": "The slab's 3 methods with dispersion span 0.40 eV, or 18% of r²SCAN+rVV10's value.", "zero_point_term_to_add_eV": {"r²SCAN+rVV10": -0.11}}, {"quantity": "reaction energy", "definition": "The energy of the products apart less that of the surface before the step. It's negative where the step releases energy. The surface after is the lowest of 3 relaxed forms.", "eV": {"r²SCAN+rVV10": 2.08, "HSE06-D3(BJ)": 1.97, "rev-vdW-DF2": 1.86, "RPBE": 1.64, "ωB97M-V on a cluster": null}, "agreement": "The slab's 3 methods with dispersion agree on the sign, and span 0.22 eV, or 11% of r²SCAN+rVV10's value. RPBE, without dispersion, has the same sign as r²SCAN+rVV10.", "zero_point_term_to_add_eV": {"r²SCAN+rVV10": -0.01}}, {"quantity": "reaction energy before anything leaves", "definition": "The energy of the path's end less that of the surface before the step.", "eV": {"r²SCAN+rVV10": 1.81, "HSE06-D3(BJ)": 1.68, "rev-vdW-DF2": 1.4, "RPBE": 1.4, "ωB97M-V on a cluster": 1.85}, "agreement": "The slab's 3 methods with dispersion agree on the sign, and span 0.41 eV, or 23% of r²SCAN+rVV10's value. RPBE, without dispersion, has the same sign as r²SCAN+rVV10.", "zero_point_term_to_add_eV": {"r²SCAN+rVV10": 0.02}}, {"quantity": "desorption energy of what leaves", "definition": "The energy of the products apart less that of the path's end. It includes the surface's relaxation afterwards, and no barrier to it was searched for.", "eV": {"r²SCAN+rVV10": 0.27, "HSE06-D3(BJ)": 0.28, "rev-vdW-DF2": 0.47, "RPBE": 0.25, "ωB97M-V on a cluster": null}, "agreement": "The slab's 3 methods with dispersion agree on the sign, and span 0.20 eV, or 74% of r²SCAN+rVV10's value. RPBE, without dispersion, has the same sign as r²SCAN+rVV10.", "zero_point_term_to_add_eV": {"r²SCAN+rVV10": -0.03}}], "rate_constants": {"about": "log₁₀ of rates in s⁻¹ over one saddle at one site, by harmonic transition-state theory. Each takes its method's energies, and r²SCAN+rVV10's quantum vibrations of the atoms that the zero-point terms cover, with those under 50 cm⁻¹ raised to that. The spread is that of the methods with dispersion. It isn't the whole error, since tunnelling, other paths, anharmonic motion and the other atoms' entropy are left out. None is given where a barrier is too low for the theory, or from a molecule that the method binds by under 3kT. They haven't been checked against measurements, and aren't rates of growth or etching.", "tables": [{"of": "From the surface before the step over the saddle.", "rates": [{"celsius": 300, "log10_per_second": {"r²SCAN+rVV10": -5.2, "HSE06-D3(BJ)": -5.8, "rev-vdW-DF2": -1.5, "RPBE": -2.4, "ωB97M-V on a cluster": -7.6}, "spread_in_decades": 6.1}, {"celsius": 400, "log10_per_second": {"r²SCAN+rVV10": -2.5, "HSE06-D3(BJ)": -2.9, "rev-vdW-DF2": 0.7, "RPBE": 0.0, "ωB97M-V on a cluster": -4.5}, "spread_in_decades": 5.2}, {"celsius": 500, "log10_per_second": {"r²SCAN+rVV10": -0.4, "HSE06-D3(BJ)": -0.8, "rev-vdW-DF2": 2.4, "RPBE": 1.8, "ωB97M-V on a cluster": -2.1}, "spread_in_decades": 4.5}]}, {"of": "Backwards from the path's end over the saddle. The molecule can desorb instead, so this doesn't rank gases by how readily they react.", "rates": [{"celsius": 300, "log10_per_second": {"r²SCAN+rVV10": 9.5, "HSE06-D3(BJ)": 7.8, "rev-vdW-DF2": 9.6, "RPBE": 8.7, "ωB97M-V on a cluster": null}}, {"celsius": 400, "log10_per_second": {"r²SCAN+rVV10": 9.9, "HSE06-D3(BJ)": 8.4, "rev-vdW-DF2": 9.9, "RPBE": 9.2, "ωB97M-V on a cluster": null}}, {"celsius": 500, "log10_per_second": {"r²SCAN+rVV10": 10.1, "HSE06-D3(BJ)": 8.8, "rev-vdW-DF2": 10.1, "RPBE": 9.5, "ωB97M-V on a cluster": null}}]}]}, "notes": ["ωB97M-V on a cluster gave no energy for the surface after the step. A closed shell or a doublet on the cluster can't stand for the slab's spin."], "states": {"about": "All of these are r²SCAN+rVV10's, unless a key names another method. An atom's number is its place in the cell, and a bonded neighbour is any atom within about 1.3 times the sum of the covalent radii, which at a saddle can be a mere contact. Energies count from the surface before the step, with any arriving gas far away. An imaginary wavenumber is from DFT's curvature along a direction that the optimiser's model gave, so its size is a lower limit. Stiff vibrations are the harmonic ones above 1300 cm⁻¹, of the atoms around the reacting bonds alone. Bader's charges are left out where their basins were doubtful, and on a slab with covalent bonds between like atoms, where their signs can mislead. Löwdin's are on another scale, and are too positive by the electrons that their orbitals miss, as their mean shows. Atoms' moments are Hirshfeld's. A slab's gap and edges are those of the whole thin slab at its k-points, surface states and underside included, so they aren't the material's own. Those points omit Γ, so they can overstate even the slab's gap, and serve only to compare states. Where a molecule has no bound empty level, its LUMO is a state of its box. The dipole is the whole cell's, and is positive where its positive end is on top.", "in_order": [{"state": "the surface before the step", "is": "a minimum", "energy_eV": 0.0, "lengths_Å": {"F159–H160": 4.39, "Ge10–H160": 1.54, "Ge11–F159": 1.76}, "stiff_vibrations_per_cm": [2051, 2061, 2063], "bonded_neighbours_Å": {"Ge10": "H160 1.54, Ge26 2.45, Ge22 2.45, Ge9 2.50", "Ge11": "F159 1.76, Ge23 2.45, Ge27 2.45, Ge12 2.51", "F159": "Ge11 1.76", "H160": "Ge10 1.54"}, "loewdin_charges_e": {"Ge10": 0.1, "Ge11": 0.59, "F159": -0.49, "H160": -0.01, "mean of all atoms": 0.03}, "gap_eV": {"r²SCAN+rVV10": 1.78, "HSE06-D3(BJ)": 2.17}, "band_edges_from_the_vacuum_eV": {"r²SCAN+rVV10": {"highest_filled": -5.26, "lowest_empty": -3.48}, "HSE06-D3(BJ)": {"highest_filled": -5.44, "lowest_empty": -3.27}}, "dipole_e_Å": -0.02}, {"state": "the path's start", "is": "a minimum", "energy_eV": 0.0, "lengths_Å": {"F159–H160": 4.39, "Ge10–H160": 1.54, "Ge11–F159": 1.76}}, {"state": "the saddle", "is": "a saddle", "energy_eV": 2.2, "lengths_Å": {"F159–H160": 1.22, "Ge10–H160": 1.86, "Ge11–F159": 2.16}, "angles_deg": {"Ge10–H160–F159": 159, "Ge11–F159–H160": 146}, "imaginary_wavenumber_per_cm": 1086, "stiff_vibrations_per_cm": [2032, 2052], "bonded_neighbours_Å": {"Ge10": "H160 1.86, Ge26 2.45, Ge22 2.45, Ge9 2.61", "Ge11": "F159 2.16, Ge27 2.42, Ge23 2.42, Ge12 2.63", "F159": "H160 1.22, Ge11 2.16", "H160": "F159 1.22, Ge10 1.86"}, "loewdin_charges_e": {"Ge10": -0.1, "Ge11": 0.39, "F159": -0.46, "H160": 0.26, "mean of all atoms": 0.03}, "gap_eV": {"r²SCAN+rVV10": 0.96, "HSE06-D3(BJ)": 1.34}, "dipole_e_Å": 0.1}, {"state": "the path's end", "is": "a minimum", "energy_eV": 1.81, "lengths_Å": {"F159–H160": 0.95, "Ge10–H160": 2.3, "Ge11–F159": 2.96}, "stiff_vibrations_per_cm": [2027, 2061, 3324], "bonded_neighbours_Å": {"Ge10": "Ge26 2.50, Ge22 2.50, Ge9 2.56", "Ge11": "Ge27 2.41, Ge23 2.41, Ge12 2.52", "F159": "H160 0.95", "H160": "F159 0.95"}, "loewdin_charges_e": {"Ge10": -0.19, "Ge11": 0.28, "F159": -0.47, "H160": 0.45, "mean of all atoms": 0.03}, "gap_eV": {"r²SCAN+rVV10": 0.66, "HSE06-D3(BJ)": 1.03}, "dipole_e_Å": 0.02}, {"state": "the surface after the step", "is": "a minimum", "stiff_vibrations_per_cm": [2047, 2050], "bonded_neighbours_Å": {"Ge10": "Ge26 2.46, Ge22 2.46, Ge9 2.52", "Ge11": "Ge23 2.46, Ge27 2.46, Ge12 2.52"}, "loewdin_charges_e": {"Ge10": 0.02, "Ge11": 0.02, "mean of all atoms": 0.03}, "moments_muB": {"cell": 0.0, "Ge11": -0.54, "Ge10": 0.54}, "gap_eV": {"r²SCAN+rVV10": 0.9, "HSE06-D3(BJ)": 1.22}, "band_edges_from_the_vacuum_eV": {"r²SCAN+rVV10": {"highest_filled": -5.0, "lowest_empty": -4.11}, "HSE06-D3(BJ)": {"highest_filled": -5.15, "lowest_empty": -3.93}}, "dipole_e_Å": 0.15}, {"state": "the leaving gas", "is": "a molecule of HF", "lengths_Å": {"F159–H160": 0.92}, "stiff_vibrations_per_cm": [4093], "bonded_neighbours_Å": {"F159": "H160 0.92", "H160": "F159 0.92"}, "loewdin_charges_e": {"F159": -0.46, "H160": 0.53, "mean of all atoms": 0.04}, "homo_lumo_gap_eV": {"r²SCAN+rVV10": 9.74, "HSE06-D3(BJ)": 10.74}}]}, "structures": {"about": "Positions in Å of the reacting groups and the atoms that hold them, with the vacuum along +z. The slab is periodic in its plane, so two bonded atoms may be printed a cell apart. The minima and saddles are r²SCAN+rVV10's.", "the path's start": "Ge9 0.75 8.00 15.33; Ge10 3.25 8.00 15.34; Ge11 8.79 8.00 15.27; Ge12 11.29 8.00 15.34; Ge22 3.88 6.00 14.07; Ge23 8.10 5.97 14.07; Ge26 3.88 10.00 14.07; Ge27 8.10 10.03 14.07; F159 8.18 8.00 16.92; H160 3.79 8.00 16.78", "the saddle": "Ge9 1.07 8.00 15.47; Ge10 3.68 8.00 15.49; Ge11 8.46 8.00 15.10; Ge12 11.07 8.00 15.42; Ge22 3.90 6.05 14.03; Ge23 8.04 5.91 13.97; Ge26 3.90 9.95 14.03; Ge27 8.04 10.10 13.97; F159 6.63 8.00 16.25; H160 5.41 8.00 16.21", "the path's end": "Ge9 0.89 8.00 15.40; Ge10 3.43 8.00 15.72; Ge11 8.82 8.00 14.97; Ge12 11.31 8.00 15.31; Ge22 3.85 6.12 14.13; Ge23 8.05 5.92 14.02; Ge26 3.85 9.88 14.13; Ge27 8.05 10.08 14.02; F159 6.47 8.00 16.76; H160 5.52 8.01 16.69"}, "notes_on_the_results": {"doubts": ["A further relaxation, which began with an unpaired electron on each lone dangling bond, lowered the surface after the step by 0.20 eV in r²SCAN+rVV10, and the values use that form. The way to it wasn't calculated, and any other state with two such bonds may be too high by about as much."]}, "run_times": ["relaxations with the learned potential PET-MAD and D3(BJ) (160 atoms): 34 s on 8 vCPUs (AMD EPYC).", "search for the step's paths with the learned potential PET-MAD and D3(BJ) (160 atoms): 850 s on 16 vCPUs (AMD EPYC).", "r²SCAN+rVV10 relaxation in our DFT code, with the learned potential PET-MAD choosing the steps, 8 runs (158 to 162 atoms): 204 to 1,058 s each on 16 vCPUs (AMD EPYC, Intel Xeon).", "r²SCAN+rVV10 single point in our DFT code, with a search for lower electronic states, 10 runs (158 to 160 atoms): 494 to 1,479 s each on 16 vCPUs (AMD EPYC 9755, Intel Xeon, Intel Xeon 6975P-C, Intel Xeon Platinum 8488C).", "r²SCAN+rVV10 search for saddles and their ends in our DFT code, with the learned potential PET-MAD choosing the steps (160 atoms): 3,678 s on 16 vCPUs (Intel Xeon).", "r²SCAN+rVV10 relaxation of a molecule in our DFT code, with the learned potential PET-MAD choosing the steps (2 atoms): 14 s on 8 vCPUs (Intel Xeon).", "r²SCAN+rVV10 single point of a molecule in our DFT code, with a search for lower electronic states (2 atoms): 20 s on 8 vCPUs (AMD EPYC 9755).", "rev-vdW-DF2 single point of a molecule in our DFT code, with a search for lower electronic states (2 atoms): 18 s on 8 vCPUs (Intel Xeon).", "RPBE single point of a molecule in our DFT code, with a search for lower electronic states (2 atoms): 11 s on 8 vCPUs (Intel Xeon).", "HSE06-D3(BJ) single point of a molecule in our DFT code, with a search for lower electronic states (2 atoms): 17 s on 8 vCPUs (Intel Xeon).", "rev-vdW-DF2 single point in our DFT code, with a search for lower electronic states (160 atoms): 310 s on 16 vCPUs (Intel Xeon 6975P-C).", "RPBE single point in our DFT code, with a search for lower electronic states (160 atoms): 292 s on 16 vCPUs (Intel Xeon 6975P-C).", "HSE06-D3(BJ) single point in our DFT code, with a search for lower electronic states (160 atoms): 47 s on one H100.", "rev-vdW-DF2 single points on 3 structures in our DFT code, with a search for lower electronic states (160 atoms): 1,368 s on 16 vCPUs (AMD EPYC 9755).", "RPBE single points on 3 structures in our DFT code, with a search for lower electronic states (160 atoms): 1,032 s on 16 vCPUs (Intel Xeon 6975P-C).", "HSE06-D3(BJ) single points on 3 structures in our DFT code, with a search for lower electronic states (160 atoms): 136 s on one H100.", "r²SCAN+rVV10 force constants by finite differences in our DFT code, 4 runs (158 to 160 atoms): 3,315 to 9,003 s each on 16 vCPUs (Intel Xeon, Intel Xeon 6975P-C, Intel Xeon Platinum 8488C).", "r²SCAN+rVV10 force constants by finite differences in our DFT code (2 atoms): 39 s on 8 vCPUs (Intel Xeon).", "single points of a molecule or a capped cluster in HSE06-D3(BJ), ωB97M-V, r²SCAN+rVV10, in a triple-zeta basis, in our DFT code, 3 runs (31 atoms): 39 to 107 s each on 16 vCPUs (AMD EPYC, Intel Xeon).", "single points of a molecule or a capped cluster in HSE06-D3(BJ), ωB97M-V, r²SCAN+rVV10, in a triple-zeta basis, in our DFT code (2 atoms): 6 s on 8 vCPUs (Intel Xeon)."]}